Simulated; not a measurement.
{"formula": "Na4B2O5", "space_group": "C2/c", "property": "phonon spectrum", "method": {"name": "harmonic phonons by finite displacements in r²SCAN", "program": "The DFT code for the forces and phonopy 4.13 for the interpolation, with our own scripts for the force constants and sums", "known_error": "In our tests of r²SCAN on insulators without moments, the highest optical frequency at Γ, without any longitudinal shift, was typically 1.3% from the measured one (91 crystals) and the entropy at 298 K 1.2% (62), with nine in ten within about 6 and 4%, but one soft polar mode was 30% too low."}, "notes": ["The force constants are from frozen waves at 6 distinct wavevectors, on a superlattice that is at least 12 Å across.", "The LO–TO splitting is from Born charges and ε∞ found by perturbation theory with r²SCAN.", "The optical frequencies at Γ are without the shift of the longitudinal modes.", "The sums over the modes are given whether or not the crystal survives to each temperature, and leave out anharmonicity and thermal expansion.", "An instability between the calculated wavevectors could be missed, as could a weak one to a uniform strain.", "The Debye temperature is that of a Debye spectrum with the same mean frequency, and can lie far from the usual one, which rests on the sound waves.", "The dispersion's lines are in the reciprocal axes of the conventional cell, and run from Γ up to the wave that doubles the primitive cell. A point with * is interpolated, which is least sure for the lowest branches, and can make a real mode imaginary. At ζ = 0 the longitudinal modes have their shift for that direction.", "Wavevectors q are in the reciprocal axes of the conventional cell.", "The remaining notes are on the crystal's structure and ground state.", "The gap in r²SCAN is typically 20 to 30% too narrow, by our tests."], "values": {"has_imaginary_modes": false, "highest_frequency_cm-1": 1462, "optical_frequencies_at_gamma_cm-1": [83, 104, 123, 125, 137, 148, 154, 156, 160, 164, 166, 175, 188, 192, 194, 206, 207, 209, 210, 212, 217, 222, 225, 229, 231, 235, 239, 249, 253, 256, 256, 263, 267, 270, 271, 278, 282, 288, 313, 453, 455, 505, 517, 603, 604, 610, 627, 735, 753, 758, 762, 827, 834, 961, 965, 1095, 1097, 1232, 1257, 1356, 1368, 1378, 1387], "highest_longitudinal_frequency_at_gamma_cm-1": 1447, "frequencies_at_zone_boundary_cm-1": {"q = (1/2, 1/2, 0)": [75, 77, 83, 99, 102, 119, 126, 133, 139, 144, 155, 160, 160, 170, 172, 178, 179, 189, 192, 203, 209, 210, 216, 218, 218, 219, 227, 228, 237, 241, 250, 256, 256, 264, 265, 272, 282, 282, 285, 301, 306, 327, 455, 458, 504, 519, 604, 605, 614, 624, 738, 752, 757, 764, 830, 833, 962, 965, 1100, 1120, 1239, 1257, 1340, 1373, 1390, 1448], "q = (1/2, 1/2, 1/2)": [76, 96, 102, 106, 113, 118, 119, 126, 147, 149, 161, 167, 172, 176, 178, 180, 186, 191, 191, 197, 202, 206, 206, 214, 221, 222, 224, 230, 238, 239, 252, 252, 260, 267, 270, 276, 276, 281, 285, 288, 306, 317, 454, 462, 510, 514, 603, 604, 612, 626, 742, 751, 759, 760, 830, 830, 964, 965, 1100, 1138, 1244, 1251, 1347, 1369, 1392, 1404], "q = (0, 0, 1/2)": [78, 78, 96, 96, 103, 103, 127, 127, 135, 135, 150, 150, 159, 159, 190, 190, 193, 193, 206, 206, 210, 210, 215, 215, 220, 220, 241, 241, 248, 248, 249, 249, 259, 259, 266, 266, 279, 279, 286, 286, 322, 322, 454, 454, 513, 513, 602, 602, 621, 621, 750, 750, 760, 760, 829, 829, 964, 964, 1111, 1111, 1243, 1243, 1367, 1367, 1385, 1385], "q = (1, 0, 0)": [80, 92, 105, 105, 108, 111, 130, 143, 144, 145, 149, 150, 154, 162, 164, 172, 185, 188, 196, 199, 202, 206, 216, 217, 222, 231, 232, 233, 234, 242, 252, 254, 256, 258, 267, 275, 280, 285, 288, 291, 292, 318, 464, 464, 505, 516, 605, 605, 613, 617, 742, 748, 756, 764, 833, 834, 962, 965, 1113, 1128, 1235, 1257, 1338, 1368, 1385, 1462], "q = (1, 0, 1/2)": [87, 87, 106, 106, 123, 123, 137, 137, 153, 153, 154, 154, 168, 168, 171, 171, 188, 188, 198, 198, 206, 206, 216, 216, 223, 223, 229, 229, 239, 239, 251, 251, 260, 260, 271, 271, 281, 281, 286, 286, 298, 298, 463, 463, 511, 511, 605, 605, 616, 616, 744, 744, 760, 760, 831, 831, 964, 964, 1134, 1134, 1247, 1247, 1360, 1360, 1398, 1398]}, "dispersion_cm-1": {"(ζ, 0, 0)": {"ζ = 0": [0, 0, 0, 83, 104, 123, 125, 137, 155, 156, 156, 160, 166, 175, 181, 188, 192, 195, 206, 207, 209, 210, 216, 217, 222, 225, 231, 231, 235, 239, 249, 253, 256, 258, 263, 267, 271, 278, 282, 288, 313, 335, 453, 455, 505, 518, 603, 604, 617, 627, 740, 753, 758, 762, 827, 834, 961, 965, 1097, 1137, 1232, 1257, 1356, 1378, 1387, 1447], "ζ = 1/2*": [55, 61, 99, 106, 108, 108, 122, 125, 147, 155, 157, 160, 161, 167, 170, 179, 181, 183, 197, 199, 203, 214, 219, 221, 224, 227, 235, 236, 238, 246, 246, 246, 255, 261, 263, 275, 280, 281, 283, 291, 313, 317, 457, 461, 505, 517, 605, 605, 617, 620, 741, 750, 757, 763, 831, 833, 961, 965, 1105, 1132, 1233, 1258, 1347, 1378, 1383, 1453], "ζ = 1": [80, 92, 105, 105, 108, 111, 130, 143, 144, 145, 149, 150, 154, 162, 164, 172, 185, 188, 196, 199, 202, 206, 216, 217, 222, 231, 232, 233, 234, 242, 252, 254, 256, 258, 267, 275, 280, 285, 288, 291, 292, 318, 464, 464, 505, 516, 605, 605, 613, 617, 742, 748, 756, 764, 833, 834, 962, 965, 1113, 1128, 1235, 1257, 1338, 1368, 1385, 1462]}, "(0, ζ, 0)": {"ζ = 0": [0, 0, 0, 83, 104, 123, 125, 137, 148, 155, 156, 160, 164, 166, 175, 188, 192, 194, 206, 207, 209, 211, 212, 217, 222, 225, 229, 235, 238, 239, 249, 256, 256, 256, 263, 267, 270, 271, 278, 288, 313, 365, 455, 455, 505, 517, 604, 606, 610, 627, 735, 753, 758, 765, 831, 834, 961, 965, 1095, 1097, 1248, 1257, 1356, 1368, 1378, 1446], "ζ = 1/2*": [54, 63, 96, 110, 113, 118, 118, 130, 141, 145, 148, 156, 166, 167, 172, 177, 177, 190, 194, 197, 202, 210, 214, 217, 224, 226, 229, 233, 240, 243, 243, 255, 258, 263, 266, 273, 278, 278, 284, 290, 303, 344, 456, 463, 503, 518, 603, 606, 610, 622, 737, 751, 756, 765, 831, 835, 963, 965, 1098, 1117, 1243, 1257, 1339, 1372, 1383, 1453], "ζ = 1": [80, 92, 105, 105, 108, 111, 130, 143, 144, 145, 149, 150, 154, 162, 164, 172, 185, 188, 196, 199, 202, 206, 216, 217, 222, 231, 232, 233, 234, 242, 252, 254, 256, 258, 267, 275, 280, 285, 288, 291, 292, 318, 464, 464, 505, 516, 605, 605, 613, 617, 742, 748, 756, 764, 833, 834, 962, 965, 1113, 1128, 1235, 1257, 1338, 1368, 1385, 1462]}, "(0, 0, ζ)": {"ζ = 0": [0, 0, 0, 83, 104, 123, 125, 137, 154, 155, 156, 160, 166, 175, 176, 188, 192, 199, 207, 207, 209, 210, 213, 217, 222, 225, 231, 235, 239, 249, 253, 256, 256, 263, 267, 268, 271, 278, 282, 288, 313, 329, 453, 455, 505, 520, 603, 604, 613, 627, 747, 753, 758, 762, 827, 834, 962, 965, 1097, 1119, 1232, 1257, 1356, 1378, 1387, 1392], "ζ = 1/4*": [43, 54, 65, 90, 99, 115, 133, 136, 144, 145, 149, 153, 169, 174, 179, 184, 190, 193, 198, 205, 211, 213, 217, 220, 225, 230, 230, 237, 238, 248, 252, 254, 256, 262, 266, 267, 275, 278, 287, 289, 313, 327, 454, 455, 507, 518, 603, 603, 616, 626, 747, 752, 758, 761, 828, 832, 962, 965, 1102, 1118, 1235, 1252, 1359, 1374, 1385, 1390], "ζ = 1/2": [78, 78, 96, 96, 103, 103, 127, 127, 135, 135, 150, 150, 159, 159, 190, 190, 193, 193, 206, 206, 210, 210, 215, 215, 220, 220, 241, 241, 248, 248, 249, 249, 259, 259, 266, 266, 279, 279, 286, 286, 322, 322, 454, 454, 513, 513, 602, 602, 621, 621, 750, 750, 760, 760, 829, 829, 964, 964, 1111, 1111, 1243, 1243, 1367, 1367, 1385, 1385]}}, "density_of_states": {"bin_width_cm-1": 100, "percent_of_modes": [5, 25, 31, 3, 3, 3, 6, 6, 3, 3, 0, 3, 3, 5, 1]}, "mean_frequency_cm-1": 450, "mean_frequency_by_element_cm-1": {"Na": 203, "B": 896, "O": 468}, "debye_temperature_of_the_mean_frequency_K": 863, "widest_gap_cm-1": 128, "branch_groups": [{"branches": 42, "range_cm-1": [0, 365], "kinetic_energy_percent": {"Na": 57, "O": 38}}, {"branches": 2, "range_cm-1": [452, 465], "kinetic_energy_percent": {"O": 90}}, {"branches": 2, "range_cm-1": [503, 521], "kinetic_energy_percent": {"O": 85, "B": 14}}, {"branches": 4, "range_cm-1": [602, 627], "kinetic_energy_percent": {"O": 84, "B": 16}}, {"branches": 4, "range_cm-1": [735, 765], "kinetic_energy_percent": {"B": 72, "O": 28}}, {"branches": 2, "range_cm-1": [827, 835], "kinetic_energy_percent": {"O": 76, "B": 24}}, {"branches": 2, "range_cm-1": [961, 966], "kinetic_energy_percent": {"O": 99}}, {"branches": 2, "range_cm-1": [1094, 1200], "kinetic_energy_percent": {"B": 64, "O": 36}}, {"branches": 2, "range_cm-1": [1232, 1259], "kinetic_energy_percent": {"B": 69, "O": 31}}, {"branches": 4, "range_cm-1": [1337, 1462], "kinetic_energy_percent": {"B": 73, "O": 27}}], "zero_point_energy_meV_per_atom": 83.7, "vibrational_free_energy_meV_per_atom": {"50 K": 84, "100 K": 82, "200 K": 73, "298 K": 56, "600 K": -27, "1000 K": -190}, "vibrational_entropy_J_per_K_mol_atoms": {"50 K": 1.0, "100 K": 4.8, "200 K": 12.8, "298 K": 19.3, "600 K": 33.1, "1000 K": 44.8}, "isochoric_heat_capacity_J_per_K_mol_atoms": {"50 K": 2.7, "100 K": 8.5, "200 K": 14.5, "298 K": 17.5, "600 K": 21.8, "1000 K": 23.6}, "isochoric_specific_heat_at_298_K_J_per_g_K": 0.996, "mean_on_site_force_constant_N_per_m": {"Na": 63, "B": 623, "O": 321}, "rms_displacement_along_one_axis_at_298_K_Å": {"Na": 0.115, "B": 0.089, "O": 0.109}, "rms_displacement_along_one_axis_at_0_K_Å": {"Na": 0.065, "B": 0.055, "O": 0.063}, "rms_displacement_by_axis_at_298_K_Å": {"Na": {"a": 0.109, "b": 0.108, "c": 0.122}, "B": {"a": 0.08, "b": 0.086, "c": 0.095}, "O": {"a": 0.094, "b": 0.101, "c": 0.122}}}, "structure": {"cell": {"a": 10.605, "b": 7.965, "c": 6.213, "beta": 110.46}, "sites": [["Na", "8f", 0.133, 0.0368, 0.4226], ["Na", "8f", 0.1417, 0.3267, 0.7734], ["B", "8f", 0.0914, 0.3377, 0.1669], ["O", "4e", 0, 0.4279, 0.25], ["O", "8f", 0.0452, 0.197, 0.0397], ["O", "8f", 0.2167, 0.4021, 0.2152]], "relaxed_in": "r²SCAN", "starting_structure": "a measured one from the Crystallography Open Database"}, "ground_state": {"method": "r²SCAN", "program": "dft", "energy_above_hull_meV_per_atom": 0, "magnetic_order": "none"}, "notes_on_the_results": {"notes": ["The zone's boundary is listed only where a wave doubles the cell. The softest mode there has 47% of its kinetic energy on O, 41% on Na and 12% on B."]}, "run_times": {"this_property": ["r²SCAN single point (22 atoms, 4×4×4 k-mesh): 19 s on 4 vCPUs (AMD EPYC).", "r²SCAN single point, 151 runs: from 7 s (22 atoms, 4×4×4 k-mesh) to 26 s (44 atoms, 32 k-points) on 16 vCPUs, summing to 36 min.", "r²SCAN DFPT permittivity and Born charges with their ground state (22 atoms, 36 k-points, further k-points of its own for the field's response): 15 s on 16 vCPUs (AMD EPYC).", "phonopy, phonon spectrum and thermal properties from given force constants (22 atoms): 6 s on 4 vCPUs (AMD EPYC).", "phonopy, phonon density of states from given force constants (22 atoms): 3 s on 4 vCPUs (AMD EPYC).", "phonopy, phonon dispersion from given force constants (22 atoms): 2 s on 4 vCPUs (AMD EPYC).", "Together these used 9.7 vCPU-hours."]}}